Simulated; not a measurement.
{"material": "amorphous SiO₂/largely crystalline HfO₂ with an oxide layer of 50% Nd and 50% P", "family": "dipole layers between amorphous silica and largely crystalline hafnia", "design": {"dopant": "Nd", "codopant": "P", "share": 50}, "added_cations_1e14_per_cm2": {"Nd": 3.63, "P": 3.63}, "method": "Learned potentials made this structure. NEP89 quenched the two films, and PET-MAD relaxed them, and then, with every mass set to 25 u, melted the middle of the stack at 5000 K, held it at 3200 K for 4.5 ps, cooled it to 1400 K in 9 ps and then to 100 K, and relaxed it. r²SCAN in our DFT code at 500 eV (PAW, Γ point, dipole correction) then relaxed it for up to 12 steps, towards 0.12 eV/Å. Atoms tagged 0 stayed where the potentials put them, and those tagged 2 moved as one body. The undoped stacks' and crystalline oxides' values were calculated beforehand in our DFT code, with the same PAW files. A threshold shift is the vacuum step of a blank, which is the same stack with a layer of HfO₂, less this stack's. The learned potential is poor for open 4f shells, so it melted La in place of Nd, and only the DFT relaxation tells the two apart. There Nd is trivalent, with its 4f electrons held in the core, so their levels are left out of the gap. In trials with P alone, no chain of bonds joined the silica to the hafnia in 3 of 16 cells. The shift of such a cell is that of two separate faces with the oxide between them, and not of a bonded gate stack.", "check_against_measurements": "This method missed its check: for six elements, differences between mean shifts were 0.32 V off, where 0.25 was allowed and predicting no change gives 0.44. That supports a large change's direction, and not its size. The other quantities are unchecked. No measured shift was compared for Nd. No measured shift was compared for P.", "limits": "There is no silicon channel, gate metal or fixed charge, and the layer was put at the interface by hand. The potentials have no explicit long-range electrostatics. PET-MAD's energies favour large dipoles more than r²SCAN's do, so it probably exaggerates differences between layers. The slab's free faces can set its gap. The melt's height is fixed by an assumed volume for each oxide, which the added thickness mostly repeats.", "note": "This is one small glass. Its step scatters from glass to glass by 0.6 to 1.2 V, depending on the layer, so only the mean of many is a prediction. A state's shares are as our DFT code divides it among the atoms, and another division would give other shares.", "caution": "Some of these results are doubtful; see the notes after them.", "zero_of_the_shifts": "The blank only adds HfO₂ to HfO₂, which should shift nothing, yet its vacuum step lies 0.26 ± 0.05 V from that of the stack with no layer, for an unknown cause. So the zero of these shifts is unsure by about that much, and those from the blank were mostly more negative than the measured ones.", "threshold_shift_of_all_cells_V": {"mean": -0.519, "standard_error": 0.081, "cells": 128, "mean_from_the_stack_with_no_layer": -0.254}, "r2SCAN": {"vacuum_step_hafnia_less_silica_eV": -0.821, "slab_gap_eV": 4.13, "highest_filled_state_shares": {"O": 0.96, "Si": 0.0, "Hf": 0.0, "Nd": 0.02, "P": 0.01}, "lowest_empty_state_shares": {"O": 0.39, "Si": 0.0, "Hf": 0.61, "Nd": 0.0, "P": 0.0}, "threshold_shift_V": -0.445, "largest_force_left_eV_per_angstrom": 0.098, "dopants": {"Nd": {"effective_coordination_number": 5.27, "oxygen_bond_angstrom": 2.379, "share_of_its_oxygens_on_Si": 0.58, "share_of_its_oxygens_on_Hf": 0.0}, "P": {"effective_coordination_number": 3.94, "oxygen_bond_angstrom": 1.539, "share_of_its_oxygens_on_Si": 0.25, "share_of_its_oxygens_on_Hf": 0.25}}, "Si_O_Si_bridges": 41, "oxygens_on_one_Si": 14, "O_O_bonds": 0}, "structure_from_the_learned_potentials": {"cell_angstrom": [10.5, 10.5, 30.0], "elements": "O O Si O O O O O O Si Si O Si Si Si O O O Si O O O Si O O O Si Si O O Si O O O Si O Si O O Si O O O O O Si O Si O Si Si O O Si Si Si O O O O O Si O O O O Si Si O O O O Hf O O Hf Hf O O Hf O O O Hf O O O O O O O O O Hf O O O Hf Hf O O Hf O Hf O O Hf O Hf O Hf O O O Hf O Hf Hf O O O O O Hf Hf O Hf Hf Hf Hf O O O O O O Hf O O O O Hf O O Nd O P O Nd P O O Nd O O O O P O O Nd O O O P O O O", "tags": "011110111000001011111011111000010110111000100010011000110110111011010101211221211111222112112222112221111222212121111222221121121111112211222222111111111111111111111111", "positions_angstrom": [[4.499, 5.243, 8.143], [2.051, 2.623, 9.8], [5.046, 4.492, 11.968], [2.819, 8.945, 12.247], [1.505, 7.777, 10.337], [5.368, 9.921, 7.973], [6.553, 3.924, 12.142], [3.761, 3.531, 11.694], [9.379, 8.202, 9.621], [0.792, 3.009, 8.794], [7.914, 2.068, 6.519], [8.447, 5.785, 8.653], [2.76, 0.124, 5.779], [0.438, 2.083, 6.009], [9.116, 6.572, 9.9], [2.792, 8.955, 5.366], [8.215, 6.542, 11.238], [10.473, 5.76, 10.218], [8.384, 7.437, 12.608], [5.334, 4.786, 17.394], [9.734, 6.96, 13.41], [0.823, 3.657, 5.624], [2.881, 8.545, 10.708], [5.939, 1.014, 10.017], [8.458, 0.228, 9.966], [10.473, 0.185, 11.085], [2.748, 2.323, 11.259], [3.788, 9.513, 8.166], [1.086, 4.467, 8.075], [6.609, 2.054, 5.514], [2.963, 7.455, 6.196], [4.109, 7.428, 10.338], [4.731, 3.863, 5.889], [3.79, 1.086, 11.431], [4.108, 5.892, 9.616], [4.02, 1.155, 5.36], [1.437, 6.185, 10.754], [0.474, 5.198, 15.036], [5.521, 9.722, 12.207], [8.201, 5.135, 7.196], [9.337, 1.757, 5.766], [6.716, 5.608, 6.627], [8.629, 2.17, 11.81], [8.079, 3.522, 7.223], [2.84, 0.066, 7.398], [6.01, 0.874, 8.389], [5.252, 5.283, 10.573], [5.057, 2.26, 6.047], [9.622, 5.495, 6.425], [9.4, 1.433, 10.6], [5.354, 0.648, 11.515], [3.342, 8.028, 7.673], [1.396, 0.926, 5.319], [5.08, 5.308, 6.614], [10.498, 6.675, 14.817], [7.375, 2.684, 12.699], [7.493, 1.018, 7.71], [3.28, 5.486, 18.654], [4.537, 5.344, 13.224], [1.676, 6.366, 6.213], [2.587, 5.447, 9.852], [4.337, 6.034, 17.487], [9.961, 2.637, 9.682], [4.261, 6.503, 5.816], [3.287, 9.715, 9.682], [7.001, 7.471, 13.363], [0.707, 5.04, 6.563], [9.301, 9.482, 10.625], [0.707, 1.94, 7.591], [1.732, 5.86, 12.274], [5.08, 1.998, 7.66], [1.629, 2.224, 12.421], [9.07, 4.667, 23.142], [5.55, 10.213, 20.976], [9.771, 9.513, 14.939], [3.818, 2.08, 24.248], [7.318, 2.081, 24.25], [1.991, 2.111, 20.475], [5.567, 6.029, 24.623], [2.233, 8.98, 19.354], [2.159, 10.172, 21.031], [7.668, 4.76, 18.975], [9.372, 7.111, 19.941], [8.838, 8.952, 19.331], [0.314, 8.803, 22.866], [9.071, 3.225, 24.672], [3.818, 8.802, 22.863], [0.341, 9.743, 19.309], [5.681, 2.301, 20.781], [3.822, 6.081, 22.664], [1.697, 7.243, 20.207], [2.095, 4.807, 21.014], [7.312, 8.801, 22.865], [9.063, 9.915, 23.149], [7.316, 6.083, 22.664], [9.064, 0.781, 24.622], [3.94, 2.781, 19.126], [0.314, 5.79, 20.496], [5.566, 9.919, 23.152], [7.322, 3.552, 22.856], [2.067, 3.222, 24.666], [0.298, 0.942, 20.454], [7.189, 2.296, 18.682], [5.78, 3.657, 19.038], [9.1, 4.862, 21.124], [0.318, 6.083, 22.663], [5.571, 4.669, 23.141], [5.567, 0.784, 24.629], [0.315, 7.326, 24.252], [8.955, 10.136, 20.995], [3.816, 7.327, 24.252], [3.823, 10.319, 18.978], [9.062, 8.471, 24.677], [4.029, 8.033, 20.216], [9.082, 3.2, 18.57], [5.531, 5.189, 20.643], [7.548, 6.029, 20.486], [0.316, 2.079, 24.246], [2.066, 6.027, 24.619], [3.82, 3.551, 22.854], [2.066, 0.78, 24.619], [0.314, 0.832, 22.663], [7.009, 7.84, 19.873], [7.258, 1.07, 20.474], [7.313, 7.326, 24.253], [7.967, 3.129, 14.157], [1.962, 3.243, 18.741], [2.066, 9.914, 23.147], [5.476, 8.991, 19.161], [3.577, 6.152, 20.548], [3.76, 2.775, 14.746], [9.07, 2.12, 20.392], [0.282, 4.543, 18.899], [0.326, 2.001, 18.598], [3.824, 0.832, 22.665], [2.066, 8.47, 24.675], [3.898, 1.187, 20.536], [7.818, 1.101, 15.497], [7.314, 0.832, 22.666], [0.318, 3.552, 22.852], [5.563, 8.474, 24.681], [2.07, 4.666, 23.141], [9.067, 6.029, 24.621], [5.569, 3.227, 24.667], [2.185, 4.253, 13.837], [2.364, 0.748, 15.235], [8.938, 8.765, 15.959], [10.098, 1.882, 14.606], [5.992, 10.432, 14.906], [3.328, 1.796, 15.837], [2.521, 2.626, 16.899], [6.244, 1.489, 12.71], [4.751, 7.632, 13.005], [1.448, 7.628, 15.0], [7.181, 10.177, 18.946], [2.289, 8.368, 17.29], [7.43, 8.843, 15.756], [2.708, 7.801, 15.934], [3.772, 8.569, 15.163], [3.314, 6.335, 16.165], [0.946, 0.129, 13.595], [8.953, 3.082, 16.53], [9.435, 7.25, 15.937], [9.243, 9.167, 17.4], [8.779, 2.26, 15.238], [8.822, 8.952, 12.066], [5.029, 7.461, 17.838], [4.58, 1.078, 16.372]]}, "structure_after_r2SCAN": {"cell_angstrom": [10.5, 10.5, 30.0], "elements": "O O Si O O O O O O Si Si O Si Si Si O O O Si O O O Si O O O Si Si O O Si O O O Si O Si O O Si O O O O O Si O Si O Si Si O O Si Si Si O O O O O Si O O O O Si Si O O O O Hf O O Hf Hf O O Hf O O O Hf O O O O O O O O O Hf O O O Hf Hf O O Hf O Hf O O Hf O Hf O Hf O O O Hf O Hf Hf O O O O O Hf Hf O Hf Hf Hf Hf O O O O O O Hf O O O O Hf O O Nd O P O Nd P O O Nd O O O O P O O Nd O O O P O O O", "tags": "011110111000001011111011111000010110111000100010011000110110111011010101211221211111222112112222112221111222212121111222221121121111112211222222111111111111111111111111", "positions_angstrom": [[4.499, 5.243, 8.143], [2.079, 2.583, 9.735], [5.135, 4.408, 11.886], [2.872, 8.894, 12.206], [1.488, 7.734, 10.348], [5.368, 9.921, 7.973], [6.624, 3.796, 11.995], [3.87, 3.496, 11.477], [9.445, 8.136, 9.56], [0.792, 3.009, 8.794], [7.914, 2.068, 6.519], [8.447, 5.785, 8.653], [2.76, 0.124, 5.779], [0.438, 2.083, 6.009], [9.134, 6.535, 9.903], [2.792, 8.955, 5.366], [8.185, 6.551, 11.212], [10.474, 5.706, 10.267], [8.455, 7.435, 12.578], [5.703, 4.39, 16.967], [9.762, 6.801, 13.326], [0.823, 3.657, 5.624], [2.855, 8.529, 10.665], [5.99, 1.01, 10.003], [8.532, 0.149, 9.886], [10.574, 0.136, 10.966], [2.823, 2.289, 11.17], [3.788, 9.513, 8.166], [1.086, 4.467, 8.075], [6.609, 2.054, 5.514], [2.963, 7.455, 6.196], [4.096, 7.445, 10.255], [4.731, 3.863, 5.889], [3.835, 1.029, 11.384], [4.116, 5.886, 9.603], [4.02, 1.155, 5.36], [1.454, 6.134, 10.77], [0.589, 4.961, 14.846], [5.592, 9.633, 12.081], [8.201, 5.135, 7.196], [9.337, 1.757, 5.766], [6.716, 5.608, 6.627], [8.663, 2.039, 11.739], [8.079, 3.522, 7.223], [2.84, 0.066, 7.398], [6.01, 0.874, 8.389], [5.302, 5.389, 10.595], [5.057, 2.26, 6.047], [9.622, 5.495, 6.425], [9.457, 1.363, 10.53], [5.396, 0.596, 11.482], [3.342, 8.028, 7.673], [1.396, 0.926, 5.319], [5.08, 5.308, 6.614], [10.696, 6.463, 14.632], [7.434, 2.576, 12.632], [7.493, 1.018, 7.71], [3.676, 5.068, 18.274], [4.641, 5.225, 13.164], [1.676, 6.366, 6.213], [2.601, 5.436, 9.828], [4.698, 5.631, 17.078], [9.97, 2.627, 9.668], [4.261, 6.503, 5.816], [3.232, 9.718, 9.659], [7.06, 7.645, 13.32], [0.707, 5.04, 6.563], [9.401, 9.427, 10.545], [0.707, 1.94, 7.591], [1.84, 5.802, 12.26], [5.08, 1.998, 7.66], [1.734, 2.238, 12.345], [9.514, 4.284, 22.732], [5.991, 9.824, 20.575], [10.057, 9.306, 14.607], [4.262, 1.697, 23.837], [7.762, 1.698, 23.839], [2.448, 1.746, 20.105], [6.011, 5.646, 24.212], [2.693, 8.607, 18.99], [2.646, 9.817, 20.642], [8.067, 4.411, 18.575], [9.808, 6.748, 19.529], [9.276, 8.61, 18.946], [0.758, 8.42, 22.456], [9.515, 2.842, 24.261], [4.262, 8.42, 22.453], [0.81, 9.344, 19.009], [6.106, 1.93, 20.399], [4.266, 5.698, 22.254], [2.17, 6.874, 19.85], [2.533, 4.425, 20.605], [7.756, 8.418, 22.454], [9.507, 9.532, 22.739], [7.76, 5.7, 22.254], [9.508, 0.398, 24.211], [4.384, 2.373, 18.714], [0.755, 5.451, 20.092], [6.01, 9.536, 22.742], [7.767, 3.17, 22.445], [2.511, 2.839, 24.255], [0.759, 0.581, 20.057], [7.629, 1.934, 18.339], [6.201, 3.286, 18.629], [9.547, 4.476, 20.699], [0.762, 5.7, 22.252], [6.015, 4.286, 22.73], [6.011, 0.401, 24.218], [0.759, 6.943, 23.842], [9.379, 9.746, 20.6], [4.261, 6.944, 23.842], [4.281, 9.933, 18.562], [9.506, 8.088, 24.266], [4.502, 7.651, 19.836], [9.524, 2.871, 18.284], [5.965, 4.808, 20.241], [7.989, 5.667, 20.073], [0.76, 1.696, 23.836], [2.51, 5.644, 24.208], [4.264, 3.168, 22.444], [2.51, 0.397, 24.209], [0.758, 0.449, 22.252], [7.456, 7.457, 19.418], [7.68, 0.698, 20.083], [7.757, 6.944, 23.843], [8.094, 3.023, 14.05], [2.416, 2.921, 18.395], [2.51, 9.531, 22.737], [5.92, 8.602, 18.741], [4.026, 5.777, 20.152], [3.997, 2.547, 14.313], [9.51, 1.728, 20.05], [0.725, 4.214, 18.51], [0.768, 1.669, 18.249], [4.268, 0.449, 22.254], [2.51, 8.087, 24.264], [4.34, 0.802, 20.128], [8.078, 0.858, 15.163], [7.758, 0.45, 22.255], [0.762, 3.169, 22.442], [6.007, 8.091, 24.271], [2.514, 4.283, 22.73], [9.511, 5.646, 24.21], [6.013, 2.844, 24.257], [2.388, 4.133, 13.749], [2.655, 0.496, 14.915], [9.326, 8.659, 15.762], [10.273, 1.727, 14.243], [6.383, 10.04, 14.54], [3.672, 1.542, 15.407], [2.932, 2.387, 16.52], [6.314, 1.376, 12.674], [4.844, 7.476, 12.681], [1.721, 7.303, 14.722], [7.601, 9.81, 18.571], [2.645, 8.017, 16.962], [7.809, 8.665, 15.705], [3.002, 7.438, 15.605], [4.073, 8.183, 14.82], [3.576, 5.953, 15.826], [1.148, 0.037, 13.371], [9.272, 2.79, 16.28], [9.819, 7.14, 15.851], [9.776, 9.221, 17.101], [8.994, 2.052, 14.967], [8.965, 8.91, 12.005], [5.38, 7.058, 17.43], [4.94, 0.805, 15.856]]}, "notes_on_the_results": {"known_limit": "Where our DFT code holds a lanthanide's 4f shell in the core, it uses pslibrary's PAW files with an added f projector. That projector was set by agreement with VASP, so a repeat in VASP isn't wholly independent. "}, "run_times": ["melt and quench of 2 cells with the learned potential PET-MAD, 64 runs (168 atoms): 2,090 to 5,038 s each on 4 vCPUs (AMD EPYC, Intel Xeon).", "r²SCAN relaxation in our DFT code, 128 runs (168 atoms): 156 to 801 s each on 16 vCPUs (AMD EPYC, Intel Xeon).", "HSE06 single point in our DFT code, 4 runs (168 atoms): 459 to 855 s each on 16 vCPUs (AMD EPYC, Intel Xeon)."]}